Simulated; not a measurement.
{"formula": "MoO3", "space_group": "R3c", "property": "infrared spectrum", "method": {"name": "r²SCAN, from the harmonic vibrations at Γ and the Born charges", "program": "dft", "known_error": "In our tests of r²SCAN on 200 measured infrared and Raman lines of 41 crystals, half of the frequencies were within 1.6% and nine in ten within 7%, soft ones worst, but no intensity was compared with a measurement."}, "notes": ["By symmetry, the optical modes are 3A1 + 7E, seen in both Raman and infrared spectra; and 4A2, seen in neither.", "Only a few kinds of bond are examined in naming a mode's motion, so it may also stretch others.", "The lines are at their harmonic, transverse frequencies. Stability away from Γ wasn't calculated. Intensities are areas, averaged over directions and for a mole of the formula as it's written. A relative one has the largest as 100, and is null where symmetry forbids the line. Brackets give the direction of the field that is absorbed. Only the main shares of the kinetic energy are given.", "The remaining notes are on the crystal's structure and ground state.", "The gap in r²SCAN is typically 20 to 30% too narrow, by our tests."], "caution": "The crystal's structure or ground state is in some doubt; see the notes after the results.", "structure": {"cell": {"a": 5.266, "c": 13.459}, "sites": [["Mo", "6a", 0, 0, 0], ["O", "18b", 0.0002, 0.4286, 0.2747]], "relaxed_in": "r²SCAN", "starting_structure": "a calculated one from the Alexandria database"}, "values": {"infrared_active_lines": 10, "strongest_line_cm-1": 690, "its_intensity_km_per_mol": 4656, "total_intensity_km_per_mol": 7472, "highest_polar_longitudinal_frequency_cm-1": 966, "lines": [{"frequency_cm-1": 72, "symmetry": "E (⊥ c)", "relative_intensity": 2, "raman_active": true, "kinetic_energy": "O 87%"}, {"frequency_cm-1": 162, "symmetry": "A1 (∥ c)", "relative_intensity": 0, "raman_active": true, "kinetic_energy": "O 100%"}, {"frequency_cm-1": 227, "symmetry": "A2", "relative_intensity": null, "raman_active": false, "kinetic_energy": "O 85%, Mo 15%"}, {"frequency_cm-1": 229, "symmetry": "E (⊥ c)", "relative_intensity": 0, "raman_active": true, "kinetic_energy": "Mo 62%, O 38%"}, {"frequency_cm-1": 292, "symmetry": "E (⊥ c)", "relative_intensity": 6, "raman_active": true, "kinetic_energy": "O 92%"}, {"frequency_cm-1": 335, "symmetry": "A1 (∥ c)", "relative_intensity": 9, "raman_active": true, "kinetic_energy": "O 72%, Mo 28%"}, {"frequency_cm-1": 338, "symmetry": "E (⊥ c)", "relative_intensity": 19, "raman_active": true, "kinetic_energy": "O 79%, Mo 21%"}, {"frequency_cm-1": 363, "symmetry": "A2", "relative_intensity": null, "raman_active": false, "kinetic_energy": "Mo 82%, O 18%"}, {"frequency_cm-1": 415, "symmetry": "A2", "relative_intensity": null, "raman_active": false, "kinetic_energy": "O 100%"}, {"frequency_cm-1": 415, "symmetry": "E (⊥ c)", "relative_intensity": 0, "raman_active": true, "kinetic_energy": "O 99%"}, {"frequency_cm-1": 690, "symmetry": "E (⊥ c)", "relative_intensity": 100, "raman_active": true, "kinetic_energy": "O 92%", "motion": "stretches Mo–O"}, {"frequency_cm-1": 812, "symmetry": "A1 (∥ c)", "relative_intensity": 22, "raman_active": true, "kinetic_energy": "O 95%", "motion": "stretches Mo–O"}, {"frequency_cm-1": 833, "symmetry": "E (⊥ c)", "relative_intensity": 0, "raman_active": true, "kinetic_energy": "O 80%, Mo 20%", "motion": "stretches Mo–O"}, {"frequency_cm-1": 1021, "symmetry": "A2", "relative_intensity": null, "raman_active": false, "kinetic_energy": "O 97%", "motion": "stretches Mo–O"}]}, "ground_state": {"method": "r²SCAN", "program": "dft", "energy_above_hull_meV_per_atom": 14, "magnetic_order": "none"}, "notes_on_the_results": {"notes": ["The Born charges, as means over directions and each element's atoms, are 7.36 for Mo and −2.45 for O. A line's dipole needn't follow from the mean Born charges, since their principal values run from −5.43 to −0.88 for O.", "The remaining notes are on the crystal's structure and ground state.", "The crystal's relaxation began in space group Cc with 8 atoms in the primitive cell, and ended within 0.03 Å of the higher symmetry of space group R3c.", "The crystal lies 14 meV per atom above another structure of this formula, one from the Materials Project in space group P2_1/c."]}, "run_times": {"this_property": ["r²SCAN DFPT Γ-point phonons, permittivity and Born charges with their ground state (8 atoms, 5×5×5 k-mesh, further k-points of its own for the field's response): 17 s on 16 vCPUs (AMD EPYC).", "r²SCAN DFPT Γ-point phonons with their ground state (8 atoms, 8×8×8 k-mesh): 28 s on 16 vCPUs (AMD EPYC).", "Together these used 12 vCPU-minutes."]}}